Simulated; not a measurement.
{"formula": "In(NO3)3", "space_group": "Cc", "property": "effective masses", "method": {"name": "r²SCAN without spin–orbit coupling or phonons, as the bare bands' conductivity masses, averaged over each edge's carriers at 300 K", "program": "The DFT code and BoltzTraP2 26.3.1"}, "notes": ["A carrier's mass is the harmonic mean over directions.", "The distance to the next band is the least at one k-point, among the states within 0.1 eV of the edge.", "A density-of-states mass gives the effective density of states at 300 K, and can lie under the conductivity mass where a band isn't parabolic.", "Values are capped at 50 mₑ. A heavier mass is only rough, and the interpolation's noise can make it far too light.", "The remaining notes are on the crystal's structure and ground state.", "The gap in r²SCAN is typically 20 to 30% too narrow, by our tests."], "caution": "Some of these results are doubtful; see the notes after them.", "structure": {"cell": {"a": 13.713, "b": 7.641, "c": 8.842, "beta": 122.23}, "sites": [["In", "4a", 0, 0.2292, 0], ["N", "4a", 0.0294, 0.4918, 0.7616], ["N", "4a", 0.2309, 0.162, 0.1845], ["N", "4a", 0.4321, 0.4388, 0.6996], ["O", "4a", 0.0424, 0.3321, 0.8116], ["O", "4a", 0.0559, 0.3864, 0.3635], ["O", "4a", 0.1615, 0.0593, 0.0649], ["O", "4a", 0.1908, 0.2958, 0.2156], ["O", "4a", 0.3361, 0.1312, 0.2678], ["O", "4a", 0.3648, 0.3312, 0.5858], ["O", "4a", 0.4074, 0.5103, 0.8023], ["O", "4a", 0.4879, 0.0118, 0.5952], ["O", "4a", 0.5246, 0.4723, 0.7075]], "relaxed_in": "r²SCAN", "starting_structure": "a calculated one from the Alexandria database"}, "values": {"electron_mass_mₑ": 13, "electron_masses_by_direction_mₑ": {"at 5° from c": 5.4, "at 5° from the normal to the bc plane": 36, "along b": "over 50"}, "electron_density_of_states_mass_mₑ": 12, "effective_density_of_conduction_states_at_300_K_per_cm3": 1e+21, "conduction_bottom_at": "Γ", "distance_to_the_next_conduction_band_eV": 0.0, "hole_mass_mₑ": 8.8, "hole_masses_by_direction_mₑ": {"along c": 3.2, "along b": 36, "normal to the bc plane": "over 50"}, "hole_density_of_states_mass_mₑ": 12, "effective_density_of_valence_states_at_300_K_per_cm3": 1.1e+21, "valence_top_at": "Γ", "distance_to_the_next_valence_band_eV": 0.07}, "ground_state": {"method": "r²SCAN", "program": "dft", "energy_above_hull_meV_per_atom": 0, "magnetic_order": "none"}, "notes_on_the_results": {"notes": ["Electrons, whose edge lies at Γ: 5.38 mₑ at 5° from c, 35.8 at 5° from the normal to the bc plane and 67 along b, with a harmonic mean of 13.1. Their density-of-states mass, with all bands and valleys, is 11.8 mₑ. At the edge's own wavevector, the next band lies 0.15 eV higher. Among the states within 0.1 eV of the edge, that vertical distance falls to zero.", "Holes, whose edge lies at Γ: 3.19 mₑ along c, 35.8 along b and 1300 normal to the bc plane, with a harmonic mean of 8.78. Their density-of-states mass, with all bands and valleys, is 12.3 mₑ. At the edge's own wavevector, the next band lies 0.29 eV lower. Among the states within 0.1 eV of the edge, that vertical distance falls to about 0.07 eV.", "The remaining notes are on the crystal's structure and ground state.", "The crystal's relaxation moved far from the starting structure."], "on_the_method": {"known_error": "We have no test on bands as narrow as its electrons' and holes', whose masses depend strongly on the functional, and whose real carriers often hop as small polarons."}}, "run_times": {"this_property": ["r²SCAN single point with band energies, 5 runs (26 atoms, 3×3×3 k-mesh): from 16 s (bands at 40 k-points) to 63 s (bands at 320 k-points) on 16 vCPUs (AMD EPYC), summing to 3.5 min.", "BoltzTraP2, band interpolation and Boltzmann transport (26 atoms, 10 bands, 404 irreducible k-points): 8 s on 4 vCPUs (AMD EPYC).", "Together these used 56 vCPU-minutes."]}}